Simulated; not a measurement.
{"formula": "Ti3Te4", "space_group": "C2/m", "property": "plasma frequency and Fermi velocity", "method": {"name": "r²SCAN", "program": "The DFT code and BoltzTraP2 26.3.1", "known_error": "In our tests on 28 metals, its plasma frequencies missed the measured ones by 13% in the median and were mostly too high, most of all in the magnets Fe and FeSn, at 1.7 and 2.6 times the measured."}, "notes": ["BoltzTraP2 interpolated the bands from 947 irreducible k-points. The sums over the Fermi surface are at 300 K, without spin–orbit coupling. The plasma frequency is Drude's, unscreened. All electrons are taken to have one mean free path λ, which isn't calculated. Correlations that make electrons heavier are left out.", "These are the figures of the magnetic order that is given, and can change much with that order.", "The remaining notes are on the crystal's structure and ground state.", "A crystal with this formula and space group has been made, but this one began from another, predicted structure, and needn't have the same arrangement of atoms.", "r²SCAN can give a metal moments that are too large, or that the real one lacks, and can choose the wrong order."], "values": {"plasma_frequency_eV": 1.27, "rms_fermi_velocity_1e5_m_per_s": 1.57, "resistivity_times_mean_free_path_1e-16_ohm_m2": 53.5, "lowest_plasma_frequency_eV": 0.75, "highest_plasma_frequency_eV": 1.68, "resistivity_times_mean_free_path_along_best_axis_1e-16_ohm_m2": 35.2, "resistivity_times_mean_free_path_along_worst_axis_1e-16_ohm_m2": 125, "spin_polarisation_of_current_percent": 86}, "structure": {"cell": {"a": 15.172, "b": 3.868, "c": 6.977, "beta": 119.36}, "sites": [["Ti", "2a", 0, 0, 0], ["Ti", "4i", 0.2565, 0, 0.2114], ["Te", "4i", 0.1109, 0, 0.7741], ["Te", "4i", 0.3619, 0, 0.6989]], "relaxed_in": "r²SCAN", "starting_structure": "a calculated one from the Alexandria database"}, "ground_state": {"method": "r²SCAN", "program": "dft", "energy_above_hull_meV_per_atom": 0, "magnetic_order": "ferromagnetic", "kind_of_order_is_decided_in_this_method": false}, "notes_on_the_results": {"notes": ["The plasma frequency is 1.68 eV along b, 1.21 along a and 0.75 normal to the ab plane, with a root mean square of 1.27.", "The resistivity times λ is 35.2 × 10⁻¹⁶ Ω m² along b, 50.9 at 2° from a and 125 at 2° from the normal to the ab plane, with a harmonic mean of 53.5.", "The mean plasma frequency is 1.23 eV for the majority spin and 0.34 eV for the minority spin, which add in squares. In these sums the two spins have 0.62 and 0.02 states per eV and atom, with root-mean-square velocities of 1.54 and 2.20 × 10⁵ m/s. With one relaxation time, the current's spin polarisation is 86%, in favour of the majority spin.", "The remaining notes are on the crystal's structure and ground state.", "The relaxed crystal is far from the starting structure.", "The search for the ground state also went on from the structure and moments of another calculation of this crystal, which had ended lower than its usual starts, and whose times aren't counted here. That calculation began from its own structure, in space group C2/m, which may have been a measured one."]}, "run_times": {"this_property": ["r²SCAN single point with band energies, 6 runs (7 atoms, 512 k-points, spin-polarised): from 60 s (bands at 121 k-points) to 3.0 min (bands at 474 k-points) on 4 vCPUs (Intel Xeon), summing to 12 min.", "BoltzTraP2, band interpolation and Boltzmann transport, 3 runs (7 atoms, 11 bands): from 6 s (352 irreducible k-points) to 10 s (947 irreducible k-points) on 4 vCPUs, summing to 23 s.", "Together these used 50 vCPU-minutes."]}}